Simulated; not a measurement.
{"formula": "Sr2Zn3In4Sn", "space_group": "P-4m2", "property": "plasma frequency and Fermi velocity", "method": {"name": "r²SCAN", "program": "The DFT code and BoltzTraP2 26.3.1", "known_error": "In our tests on 28 metals, its plasma frequencies missed the measured ones by 13% in the median and were mostly too high, most of all in the magnets Fe and FeSn, at 1.7 and 2.6 times the measured."}, "notes": ["BoltzTraP2 interpolated the bands from 1350 irreducible k-points. The sums over the Fermi surface are at 300 K, without spin–orbit coupling. The plasma frequency is Drude's, unscreened. All electrons are taken to have one mean free path λ, which isn't calculated. Correlations that make electrons heavier are left out."], "structure": {"cell": {"a": 4.583, "c": 11.933}, "sites": [["Sr", "2g", 0, 0.5, 0.2587], ["Zn", "1a", 0, 0, 0], ["Zn", "2g", 0, 0.5, 0.6327], ["In", "1c", 0.5, 0.5, 0.5], ["In", "1d", 0, 0, 0.5], ["In", "2g", 0, 0.5, 0.8531], ["Sn", "1b", 0.5, 0.5, 0]], "relaxed_in": "r²SCAN", "starting_structure": "a calculated one from the Alexandria database"}, "values": {"plasma_frequency_eV": 4.42, "rms_fermi_velocity_1e5_m_per_s": 8.41, "resistivity_times_mean_free_path_1e-16_ohm_m2": 22.9, "lowest_plasma_frequency_eV": 1.97, "highest_plasma_frequency_eV": 5.23, "resistivity_times_mean_free_path_along_best_axis_1e-16_ohm_m2": 16.9, "resistivity_times_mean_free_path_along_worst_axis_1e-16_ohm_m2": 79.7}, "ground_state": {"method": "r²SCAN", "program": "dft", "energy_above_hull_meV_per_atom": 51, "magnetic_order": "none"}, "notes_on_the_results": {"notes": ["The plasma frequency is 5.23 eV in the ab plane and 1.97 along c, with a root mean square of 4.42. On their own k-mesh, these sums have 0.26 states per eV and atom at the Fermi level.", "The resistivity times λ is 16.9 × 10⁻¹⁶ Ω m² in the ab plane and 79.7 along c, with a harmonic mean of 22.9."]}, "run_times": {"this_property": ["r²SCAN single point with band energies (10 atoms, 196 k-points, bands at 40 k-points): 23 s on 4 vCPUs (AMD EPYC).", "r²SCAN single point with band energies, 8 runs (10 atoms, 196 k-points): from 11 s (bands at 216 k-points) to 66 s (bands at 1,350 k-points) on 16 vCPUs (AMD EPYC), summing to 4.8 min.", "BoltzTraP2, band interpolation and Boltzmann transport, 5 runs (10 atoms): from 4 s (4 bands, 40 irreducible k-points) to 15 s (5 bands, 1,350 irreducible k-points) on 4 vCPUs (AMD EPYC), summing to 41 s.", "Together these used 81 vCPU-minutes."]}}